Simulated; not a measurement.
{"series": "CH₃, at the dangling bond that H102 leaves in a stack of HfO₂/SiO₂ on Si(001), and in stacks of the same bonding, by the channel's share of Ge", "what_changes": "the channel's share of Ge", "about": "These values are gathered from the members' own records, and the series may have further members that aren't given here. A pair of members is compared in the methods that have both. The methods disagree on it if two put it in opposite orders, each by more than any stated margin, and it's otherwise too close to tell if one is within that margin. Signs are counted likewise. A percentage is null where the mean size is within the margin. Agreement between methods doesn't show that they're right.", "quantities": [{"quantity": "the binding energy against the free atoms or radicals, in eV, with the Fermi level at mid-gap in the material that each member names", "methods_and_checks": [{"for": ["0%: a dangling bond on Si, backed by two Si and one O, with Si"], "about": "Plane-wave PAW DFT, with waves that fade out about a cutoff of 510 eV and end at 561, the one k-point (¼, ¼, ¼) and 0.01 eV of Gaussian smearing. The meta-GGA r²SCAN and the screened hybrid HSE06 each relaxed all the atoms, at a fixed lattice. The learned potential PET-MAD proposed the forms. Each defect is in its lowest held charge, and a group such as OH is whole unless a note says otherwise. A layer's band edges are calculated apart, in the same functional on a k-mesh, and lined up by the potential at its inner atoms. They are the bulk material's, and lack a thin layer's confinement, though a monolayer's are those of the lone sheet. A crystal's have r²SCAN's shift from spin–orbit coupling, which nothing else has, and a glass's lie in the tails of its bands. Against 10 measured activation energies of H₂'s reaction with dangling bonds and of the H's loss, with zero-point terms, HSE06 was 0.35 eV off on average (16% of their size). That missed our marks, but beat predicting no change between like cases. The others' mean misses were: HISS 0.36 eV (17%), r²SCAN 0.39 eV (18%). At the Si and Ge of a channel, its barriers counted from H₂ in the gas were on average 0.33 eV too low (21%), and its energies to free an H atom 0.48 eV too high (18%). Some of the measured barriers count from H₂ dissolved in the oxide, which could move that first error by 0.1 eV (6%) either way. Those are all in Si, SiGe, SiC or SiO₂, and no other material's, passivant's or step's energy was checked. r²SCAN's anharmonic X–H stretches were on average 2.6% from 12 measured ones, some of them on free surfaces. That failed our check, as it did no better between like cases than predicting no change. Against 10 measured levels of dangling bonds at Si and SiC under SiO₂, HSE06 was 0.58 eV off on average (28% of the gap). That failed our check, as it did no better between like cases than predicting no change. On Si its +1/0 levels were on average 0.31 eV too low (28%), and its 0/−1 levels 0.13 eV too high (12%). On SiC those of a C adatom over a second-layer C, which may not be the measured centre, were 2.01 eV too high (62%). Against 46 measured levels of main-group defects in bulk crystals, placed in the middle of such stacks' channels, HSE06 gave a value for 43, and was 0.13 eV off on average (7% of the gap). That missed our marks, but beat predicting no change between like cases. Against 24 measured levels of transition metals placed likewise, HSE06 was 0.18 eV off on average (13% of the gap). That passed our check. Against 9 measured levels in insulators, which are less surely assigned, HSE06 gave a value for 7, and was 0.54 eV off on average (8% of the insulator's calculated gap), mostly too low. That missed our marks, but beat predicting no change between like cases. Against 36 measured valence offsets at insulators, HSE06 was 0.73 eV off on average (36% of their size), mostly too low. That missed our marks, but beat predicting no change between like cases. HSE06's isotropic hyperfine couplings were a median of 22% from 9 measured ones. That missed our marks, but beat predicting no change between like cases. For HfO₂/SiO₂ on Si(001), the HSE06 barrier for holes from Si into amorphous SiO₂, as a mean over its interfaces, is 0.61 eV (14%) under the median of 4 laboratories' measurements. For HfO₂/SiO₂ on Si(001), the HSE06 barrier for holes from amorphous HfO₂ into amorphous SiO₂, as a mean over its interfaces, is 0.54 eV (53%) under the median of 2 laboratories' measurements. For HfO₂/SiO₂ on Si(001), the HSE06 barrier for electrons from the valence edge of Si into amorphous SiO₂, as a mean over its interfaces, is 0.63 eV (15%) under the median of 2 laboratories' measurements. "}, {"for": ["25%: a dangling bond on Si, backed by one Ge, one O and one Si, with Si₀.₇₅Ge₀.₂₅"], "about": "Plane-wave PAW DFT, with waves that fade out about a cutoff of 510 eV and end at 561, the one k-point (¼, ¼, ¼) and 0.01 eV of Gaussian smearing. The meta-GGA r²SCAN and the screened hybrid HSE06 each relaxed all the atoms, at a fixed lattice. The learned potential PET-MAD proposed the forms. Each defect is in its lowest held charge, and a group such as OH is whole unless a note says otherwise. A layer's band edges are calculated apart, in the same functional on a k-mesh, and lined up by the potential at its inner atoms. They are the bulk material's, and lack a thin layer's confinement, though a monolayer's are those of the lone sheet. A crystal's have r²SCAN's shift from spin–orbit coupling, which nothing else has, and a glass's lie in the tails of its bands. Against 10 measured activation energies of H₂'s reaction with dangling bonds and of the H's loss, with zero-point terms, HSE06 was 0.35 eV off on average (16% of their size). That missed our marks, but beat predicting no change between like cases. The others' mean misses were: HISS 0.36 eV (17%), r²SCAN 0.39 eV (18%). At the Si and Ge of a channel, its barriers counted from H₂ in the gas were on average 0.33 eV too low (21%), and its energies to free an H atom 0.48 eV too high (18%). Some of the measured barriers count from H₂ dissolved in the oxide, which could move that first error by 0.1 eV (6%) either way. Those are all in Si, SiGe, SiC or SiO₂, and no other material's, passivant's or step's energy was checked. r²SCAN's anharmonic X–H stretches were on average 2.6% from 12 measured ones, some of them on free surfaces. That failed our check, as it did no better between like cases than predicting no change. Against 10 measured levels of dangling bonds at Si and SiC under SiO₂, HSE06 was 0.58 eV off on average (28% of the gap). That failed our check, as it did no better between like cases than predicting no change. On Si its +1/0 levels were on average 0.31 eV too low (28%), and its 0/−1 levels 0.13 eV too high (12%). On SiC those of a C adatom over a second-layer C, which may not be the measured centre, were 2.01 eV too high (62%). Against 46 measured levels of main-group defects in bulk crystals, placed in the middle of such stacks' channels, HSE06 gave a value for 43, and was 0.13 eV off on average (7% of the gap). That missed our marks, but beat predicting no change between like cases. Against 24 measured levels of transition metals placed likewise, HSE06 was 0.18 eV off on average (13% of the gap). That passed our check. Against 9 measured levels in insulators, which are less surely assigned, HSE06 gave a value for 7, and was 0.54 eV off on average (8% of the insulator's calculated gap), mostly too low. That missed our marks, but beat predicting no change between like cases. Against 36 measured valence offsets at insulators, HSE06 was 0.73 eV off on average (36% of their size), mostly too low. That missed our marks, but beat predicting no change between like cases. HSE06's isotropic hyperfine couplings were a median of 22% from 9 measured ones. That missed our marks, but beat predicting no change between like cases. For HfO₂/SiO₂ on Si₀.₇₅Ge₀.₂₅(001), the HSE06 barrier for holes from amorphous HfO₂ into amorphous SiO₂, as a mean over its interfaces, is 0.54 eV (53%) under the median of 2 laboratories' measurements. "}], "members": [{"member": "0%: a dangling bond on Si, backed by two Si and one O, with Si", "note": "The stack was built round an H atom at this site, so a larger passivant may have less room than one that was there as the insulator grew.", "HSE06": 2.74, "HISS": 2.8, "r²SCAN": 2.76}, {"member": "25%: a dangling bond on Si, backed by one Ge, one O and one Si, with Si₀.₇₅Ge₀.₂₅", "note": "The stack was built round an H atom at this site, so a larger passivant may have less room than one that was there as the insulator grew.", "HSE06": 2.69, "HISS": 2.76, "r²SCAN": 2.72}], "agreement": {"margin": 0.05, "all methods": {"on_each_member's_sign": {"agree": 2, "disagree": 0}, "on_each_pair's_order": {"agree": 0, "disagree": 0, "too_close_to_tell": 1}}, "HISS against HSE06": {"on_each_member's_sign": {"agree": 2, "disagree": 0}, "on_each_pair's_order": {"agree": 0, "disagree": 0, "too_close_to_tell": 1}, "mean_difference": 0.065, "mean_absolute_difference_as_percent_of_the_mean_size": 2.4, "mean_absolute_difference_in_changes_between_members_as_percent_of_their_mean_size": 20.0}, "r²SCAN against HSE06": {"on_each_member's_sign": {"agree": 2, "disagree": 0}, "on_each_pair's_order": {"agree": 0, "disagree": 0, "too_close_to_tell": 1}, "mean_difference": 0.025, "mean_absolute_difference_as_percent_of_the_mean_size": 0.9, "mean_absolute_difference_in_changes_between_members_as_percent_of_their_mean_size": 20.0}}}, {"quantity": "the energy that passivation takes up, in eV, with atoms exchanged with their elements and the Fermi level at mid-gap in the material that each member names", "methods_and_checks": [{"for": ["0%: a dangling bond on Si, backed by two Si and one O, with Si"], "about": "Plane-wave PAW DFT, with waves that fade out about a cutoff of 510 eV and end at 561, the one k-point (¼, ¼, ¼) and 0.01 eV of Gaussian smearing. The meta-GGA r²SCAN and the screened hybrid HSE06 each relaxed all the atoms, at a fixed lattice. The learned potential PET-MAD proposed the forms. Each defect is in its lowest held charge, and a group such as OH is whole unless a note says otherwise. A layer's band edges are calculated apart, in the same functional on a k-mesh, and lined up by the potential at its inner atoms. They are the bulk material's, and lack a thin layer's confinement, though a monolayer's are those of the lone sheet. A crystal's have r²SCAN's shift from spin–orbit coupling, which nothing else has, and a glass's lie in the tails of its bands. Against 10 measured activation energies of H₂'s reaction with dangling bonds and of the H's loss, with zero-point terms, HSE06 was 0.35 eV off on average (16% of their size). That missed our marks, but beat predicting no change between like cases. The others' mean misses were: HISS 0.36 eV (17%), r²SCAN 0.39 eV (18%). At the Si and Ge of a channel, its barriers counted from H₂ in the gas were on average 0.33 eV too low (21%), and its energies to free an H atom 0.48 eV too high (18%). Some of the measured barriers count from H₂ dissolved in the oxide, which could move that first error by 0.1 eV (6%) either way. Those are all in Si, SiGe, SiC or SiO₂, and no other material's, passivant's or step's energy was checked. r²SCAN's anharmonic X–H stretches were on average 2.6% from 12 measured ones, some of them on free surfaces. That failed our check, as it did no better between like cases than predicting no change. Against 10 measured levels of dangling bonds at Si and SiC under SiO₂, HSE06 was 0.58 eV off on average (28% of the gap). That failed our check, as it did no better between like cases than predicting no change. On Si its +1/0 levels were on average 0.31 eV too low (28%), and its 0/−1 levels 0.13 eV too high (12%). On SiC those of a C adatom over a second-layer C, which may not be the measured centre, were 2.01 eV too high (62%). Against 46 measured levels of main-group defects in bulk crystals, placed in the middle of such stacks' channels, HSE06 gave a value for 43, and was 0.13 eV off on average (7% of the gap). That missed our marks, but beat predicting no change between like cases. Against 24 measured levels of transition metals placed likewise, HSE06 was 0.18 eV off on average (13% of the gap). That passed our check. Against 9 measured levels in insulators, which are less surely assigned, HSE06 gave a value for 7, and was 0.54 eV off on average (8% of the insulator's calculated gap), mostly too low. That missed our marks, but beat predicting no change between like cases. Against 36 measured valence offsets at insulators, HSE06 was 0.73 eV off on average (36% of their size), mostly too low. That missed our marks, but beat predicting no change between like cases. HSE06's isotropic hyperfine couplings were a median of 22% from 9 measured ones. That missed our marks, but beat predicting no change between like cases. For HfO₂/SiO₂ on Si(001), the HSE06 barrier for holes from Si into amorphous SiO₂, as a mean over its interfaces, is 0.61 eV (14%) under the median of 4 laboratories' measurements. For HfO₂/SiO₂ on Si(001), the HSE06 barrier for holes from amorphous HfO₂ into amorphous SiO₂, as a mean over its interfaces, is 0.54 eV (53%) under the median of 2 laboratories' measurements. For HfO₂/SiO₂ on Si(001), the HSE06 barrier for electrons from the valence edge of Si into amorphous SiO₂, as a mean over its interfaces, is 0.63 eV (15%) under the median of 2 laboratories' measurements. "}, {"for": ["25%: a dangling bond on Si, backed by one Ge, one O and one Si, with Si₀.₇₅Ge₀.₂₅"], "about": "Plane-wave PAW DFT, with waves that fade out about a cutoff of 510 eV and end at 561, the one k-point (¼, ¼, ¼) and 0.01 eV of Gaussian smearing. The meta-GGA r²SCAN and the screened hybrid HSE06 each relaxed all the atoms, at a fixed lattice. The learned potential PET-MAD proposed the forms. Each defect is in its lowest held charge, and a group such as OH is whole unless a note says otherwise. A layer's band edges are calculated apart, in the same functional on a k-mesh, and lined up by the potential at its inner atoms. They are the bulk material's, and lack a thin layer's confinement, though a monolayer's are those of the lone sheet. A crystal's have r²SCAN's shift from spin–orbit coupling, which nothing else has, and a glass's lie in the tails of its bands. Against 10 measured activation energies of H₂'s reaction with dangling bonds and of the H's loss, with zero-point terms, HSE06 was 0.35 eV off on average (16% of their size). That missed our marks, but beat predicting no change between like cases. The others' mean misses were: HISS 0.36 eV (17%), r²SCAN 0.39 eV (18%). At the Si and Ge of a channel, its barriers counted from H₂ in the gas were on average 0.33 eV too low (21%), and its energies to free an H atom 0.48 eV too high (18%). Some of the measured barriers count from H₂ dissolved in the oxide, which could move that first error by 0.1 eV (6%) either way. Those are all in Si, SiGe, SiC or SiO₂, and no other material's, passivant's or step's energy was checked. r²SCAN's anharmonic X–H stretches were on average 2.6% from 12 measured ones, some of them on free surfaces. That failed our check, as it did no better between like cases than predicting no change. Against 10 measured levels of dangling bonds at Si and SiC under SiO₂, HSE06 was 0.58 eV off on average (28% of the gap). That failed our check, as it did no better between like cases than predicting no change. On Si its +1/0 levels were on average 0.31 eV too low (28%), and its 0/−1 levels 0.13 eV too high (12%). On SiC those of a C adatom over a second-layer C, which may not be the measured centre, were 2.01 eV too high (62%). Against 46 measured levels of main-group defects in bulk crystals, placed in the middle of such stacks' channels, HSE06 gave a value for 43, and was 0.13 eV off on average (7% of the gap). That missed our marks, but beat predicting no change between like cases. Against 24 measured levels of transition metals placed likewise, HSE06 was 0.18 eV off on average (13% of the gap). That passed our check. Against 9 measured levels in insulators, which are less surely assigned, HSE06 gave a value for 7, and was 0.54 eV off on average (8% of the insulator's calculated gap), mostly too low. That missed our marks, but beat predicting no change between like cases. Against 36 measured valence offsets at insulators, HSE06 was 0.73 eV off on average (36% of their size), mostly too low. That missed our marks, but beat predicting no change between like cases. HSE06's isotropic hyperfine couplings were a median of 22% from 9 measured ones. That missed our marks, but beat predicting no change between like cases. For HfO₂/SiO₂ on Si₀.₇₅Ge₀.₂₅(001), the HSE06 barrier for holes from amorphous HfO₂ into amorphous SiO₂, as a mean over its interfaces, is 0.54 eV (53%) under the median of 2 laboratories' measurements. "}], "members": [{"member": "0%: a dangling bond on Si, backed by two Si and one O, with Si", "note": "The stack was built round an H atom at this site, so a larger passivant may have less room than one that was there as the insulator grew.", "HSE06": -1.63, "HISS": -1.81, "r²SCAN": -1.66}, {"member": "25%: a dangling bond on Si, backed by one Ge, one O and one Si, with Si₀.₇₅Ge₀.₂₅", "note": "The stack was built round an H atom at this site, so a larger passivant may have less room than one that was there as the insulator grew.", "HSE06": -1.58, "HISS": -1.77, "r²SCAN": -1.62}], "agreement": {"margin": 0.05, "all methods": {"on_each_member's_sign": {"agree": 2, "disagree": 0}, "on_each_pair's_order": {"agree": 0, "disagree": 0, "too_close_to_tell": 1}}, "HISS against HSE06": {"on_each_member's_sign": {"agree": 2, "disagree": 0}, "on_each_pair's_order": {"agree": 0, "disagree": 0, "too_close_to_tell": 1}, "mean_difference": -0.185, "mean_absolute_difference_as_percent_of_the_mean_size": 11.5, "mean_absolute_difference_in_changes_between_members_as_percent_of_their_mean_size": null}, "r²SCAN against HSE06": {"on_each_member's_sign": {"agree": 2, "disagree": 0}, "on_each_pair's_order": {"agree": 0, "disagree": 0, "too_close_to_tell": 1}, "mean_difference": -0.035, "mean_absolute_difference_as_percent_of_the_mean_size": 2.2, "mean_absolute_difference_in_changes_between_members_as_percent_of_their_mean_size": null}}}]}